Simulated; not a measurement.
{"formula": "CoNiGe", "space_group": "P6_3/mmc", "property": "magnetocrystalline anisotropy and orbital moments", "method": {"name": "r²SCAN with spin–orbit coupling, in the projected form, by second variation, summed by tetrahedra, without the spins' canting", "program": "dft", "known_error": "On 20 ferromagnetic metals in our tests, given their measured structures and orders, it had the measured easy direction for 16 and the anisotropy constant within a factor of two for 10, but another order can reverse its sign. r²SCAN has no unique form for spins that can tilt. On 60 random magnets with small cells, in the DFT code but with smearing, older PAW data and coarser k-meshes, the spin–orbit part in its multicollinear form, which we trust less, differed from the projected form's by a median of 21%, and had the other sign for 6."}, "notes": ["The anisotropy is for 0 K, and includes the dipolar energy. We haven't tested the orbital moments against measurements.", "The remaining notes are on the crystal's structure and ground state.", "r²SCAN puts the magnetic metals Cr, Fe and Co too low in energy beside many of their compounds, so one that has been made can seem unstable, most of all where that element is among its competing phases.", "r²SCAN can give a metal moments that are too large, or that the real one lacks, and can choose the wrong order."], "caution": "The crystal's structure or ground state is in some doubt; see the notes after the results.", "structure": {"cell": {"a": 4.021, "c": 4.985}, "sites": [["Co", "2a", 0, 0, 0], ["Ni", "2c", "1/3", "2/3", 0.25], ["Ge", "2d", "1/3", "2/3", 0.75]], "relaxed_in": "r²SCAN", "starting_structure": "a calculated one from the Materials Project"}, "values": {"anisotropy_constant_MJ_per_m3": 0.17, "anisotropy_energy_meV_per_magnetic_atom": 0.037, "easy_axis": "c", "hard_axis": "[120]", "direction_is_clear_of_the_k_point_error": true, "orbital_moments_μB": {"spins along c": {"Co": 0.063}, "spins along a": {"Co": 0.064}}}, "ground_state": {"method": "r²SCAN", "program": "dft", "energy_above_hull_meV_per_atom": 44, "magnetic_order": "antiferromagnetic"}, "notes_on_the_results": {"notes": ["In the calculated order, spins are parallel out to 2.49 Å, and opposed in 2/3 of the Co–Co pairs at 4.02 Å and in 2/3 at 4.73 Å. The real crystal's pattern can be another.", "Spin–orbit coupling is added to the collinear state by second variation. In r²SCAN the spin moments within atomic spheres are Co ±1.57, Ni ±0.04 μB.", "The easiest direction is c. Spins along a cost 0.0368 meV per magnetic atom more, and along [120], the hardest, 0.0647. The barrier between the first two is K = 0.169 MJ/m³, to within about 0.052 from the k-points and how they are summed. The order has less symmetry than the crystal, and this is for the domain whose spins are reversed by the shortest step along [110] and kept by that along a.", "In meV per magnetic atom, the energy along a less that along c is made of +0.0061 from spin–orbit coupling in second variation with smearing, −0.0011 from removing the smearing and +0.0318 from the dipolar fields between the atoms (without a sample's shape). Half the change in each element's spin–orbit energy is Co +0.0054, Ni −0.0086, Ge +0.0078. That splits what two elements cause together equally between them, and would add up to the first part if second order were exact.", "Orbital moments are means over a site's atoms, projected on orthogonalised (Löwdin) atomic orbitals, in second variation, and positive where parallel to the atom's spin.", "The dipolar part is summed over the spin density of the run without spin–orbit coupling. It leaves out each atom's field on itself, taking an atom to be all the points that lie nearest to it. With touching spheres as the atoms, it would be +0.0315 meV per magnetic atom, in place of +0.0318.", "In its projected form, r²SCAN sees the spin density only along the direction that is being tested, so a tilt of the spins away from that direction has no exchange field. Symmetry lets the spins cant when they lie along some of these directions. The projected form leaves out the energy of that canting, which can exceed the whole anisotropy, and reverse its sign.", "The finest k-mesh has 1,440 points. The directions' energies are summed on it by tetrahedra, which have no smearing but converge more slowly with the k-mesh. The density, the spin and orbital moments and the elements' shares have a Gaussian smearing of 0.1 eV. The PAW data and the cutoff, of 561 eV, are the defaults of the DFT code.", "The remaining notes are on the crystal's structure and ground state.", "In its magnetic order, a distortion strains the crystal by up to 0.7% and shifts atoms by up to 0.07 Å, which is averaged out in the structure that is given."]}, "run_times": {"this_property": ["r²SCAN single point (24 atoms, 180 k-points, spin-polarised): 46 s on 8 vCPUs (Intel Xeon).", "NumPy and SciPy, dipolar sum over the spin density: 10 s on 8 vCPUs (Intel Xeon).", "r²SCAN single point with force-theorem magnetic anisotropy, continued from the converged state (24 atoms, 180 k-points, 1,440-point k-mesh for the non-self-consistent bands, spin-polarised): 15 min on 8 vCPUs (Intel Xeon).", "Together these used 2.1 vCPU-hours."]}}